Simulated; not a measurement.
{"formula": "Ti3Pt4Sb4", "space_group": "I-42m", "property": "Mössbauer parameters", "of": {"nucleus": "121Sb"}, "method": {"name": "r²SCAN", "program": "dft", "known_error": "In our tests its isomer shifts missed 16 measured ones by 0.5 mm/s on average, and its quadrupole couplings missed 83 measured ones of various elements, three of them Sb's, by 10% in the median."}, "notes": ["The parameters are for atoms at rest. Velocities are for the γ ray of 37.13 keV. The coupling is eQVzz, for the ground level's tabulated quadrupole moment Q of −543 mb (Stone, IAEA, INDC(NDS)-0833, 2021). A site's number counts its element's sites in the structure's order.", "The isomer shift is against InSb, from the density at the nucleus by a straight line that is fitted to the measured shifts of 16 sites. In our tests that line put InSb itself at +0.47 mm/s, and not at zero. How well it ranks similar crystals hasn't been tested.", "Spin–orbit coupling is left out, which can move the gradients at and beside Pt and Sb. In our tests it moved some heavy elements' by next to nothing, and Bi's in Bi₂Se₃ by over half."], "caution": "The crystal's structure or ground state is in some doubt; see the notes after the results.", "structure": {"cell": {"a": 6.207, "c": 12.18}, "sites": [["Ti", "2a", 0, 0, 0], ["Ti", "4d", 0, 0.5, 0.25], ["Pt", "8i", 0.2319, 0.2319, 0.1309], ["Sb", "4c", 0, 0.5, 0], ["Sb", "4e", 0, 0, 0.2684]], "relaxed_in": "r²SCAN", "starting_structure": "a calculated one from the Open Quantum Materials Database"}, "values": {"sites": {"Sb1": {"isomer_shift_mm_per_s": 1.81, "quadrupole_coupling_mm_per_s": -1.32, "Vzz_1e21_V_per_m2": 3.01, "asymmetry": 0.31, "Vzz_axis": "at right angles to c"}, "Sb2": {"isomer_shift_mm_per_s": 1.91, "quadrupole_coupling_mm_per_s": 3.9, "Vzz_1e21_V_per_m2": -8.89, "asymmetry": 0.08, "Vzz_axis": "at right angles to c"}}, "mean_isomer_shift_mm_per_s": 1.86}, "ground_state": {"method": "r²SCAN", "program": "dft", "energy_above_hull_meV_per_atom": 0, "magnetic_order": "none"}, "notes_on_the_results": {"notes": ["By Löwdin's projections, Sb1's valence shell holds 1.64 s and 3.73 p electrons, of which the p orbital along the axis of Vzz holds 1.22 electrons, and the two across it 1.25 each on average; Sb2's valence shell holds 1.62 s and 3.64 p electrons, of which the p orbital along the axis of Vzz holds 1.28 electrons, and the two across it 1.18 each on average. These counts move charge from anions to cations, so they compare only between sites with like neighbours, and to about 0.03 electron. In our tests an imbalance of under 0.2 electron followed the gradient poorly. In a few test crystals an s electron was worth about −19 mm/s of shift, and a p electron +1.", "The remaining notes are on the crystal's structure and ground state.", "Without spin–orbit coupling, a narrow gap in r²SCAN of a compound of Sb, Te, Hg or Tl can be too wide as well as too narrow."]}, "run_times": {"this_property": ["r²SCAN single point with electric field gradients (11 atoms, 200 k-points): 22 s on 4 vCPUs (AMD EPYC).", "r²SCAN single point (11 atoms, 200 k-points): 37 s on 4 vCPUs (AMD EPYC).", "Together these used 3.9 vCPU-minutes."]}}